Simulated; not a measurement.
{"formula": "TiTaGaC", "space_group": "P-6m2", "property": "plasma frequency and Fermi velocity", "method": {"name": "r²SCAN", "program": "The DFT code and BoltzTraP2 26.3.1", "known_error": "In our tests on 28 metals, its plasma frequencies missed the measured ones by 13% in the median and were mostly too high, most of all in the magnets Fe and FeSn, at 1.7 and 2.6 times the measured."}, "notes": ["BoltzTraP2 interpolated the bands from 364 irreducible k-points. The sums over the Fermi surface are at 300 K, without spin–orbit coupling. The plasma frequency is Drude's, unscreened. All electrons are taken to have one mean free path λ, which isn't calculated. Correlations that make electrons heavier are left out."], "structure": {"cell": {"a": 3.074, "c": 13.503}, "sites": [["Ti", "2g", 0, 0, 0.3396], ["Ta", "2h", "1/3", "2/3", 0.1618], ["Ga", "1a", 0, 0, 0], ["Ga", "1d", "1/3", "2/3", 0.5], ["C", "2i", "2/3", "1/3", 0.2559]], "relaxed_in": "r²SCAN", "starting_structure": "a calculated one from the Open Quantum Materials Database"}, "values": {"plasma_frequency_eV": 3.29, "rms_fermi_velocity_1e5_m_per_s": 4.51, "resistivity_times_mean_free_path_1e-16_ohm_m2": 22.2, "lowest_plasma_frequency_eV": 2.65, "highest_plasma_frequency_eV": 3.56, "resistivity_times_mean_free_path_along_best_axis_1e-16_ohm_m2": 20.6, "resistivity_times_mean_free_path_along_worst_axis_1e-16_ohm_m2": 26.2}, "ground_state": {"method": "r²SCAN", "program": "dft", "energy_above_hull_meV_per_atom": 0, "magnetic_order": "none"}, "notes_on_the_results": {"notes": ["The plasma frequency is 3.56 eV in the ab plane and 2.65 along c, with a root mean square of 3.29. On their own k-mesh, these sums have 0.28 states per eV and atom at the Fermi level.", "The resistivity times λ is 20.6 × 10⁻¹⁶ Ω m² in the ab plane and 26.2 along c, with a harmonic mean of 22.2."]}, "run_times": {"this_property": ["r²SCAN single point with band energies, 2 runs (8 atoms, 507 k-points): 16 s (bands at 81 k-points) and 21 s (bands at 144 k-points) on 4 vCPUs (AMD EPYC).", "r²SCAN single point with band energies, 3 runs (8 atoms, 507 k-points): from 10 s (bands at 364 k-points) to 13 s (bands at 320 k-points) on 16 vCPUs (AMD EPYC), summing to 34 s.", "BoltzTraP2, band interpolation and Boltzmann transport, 3 runs (8 atoms, 6 bands): from 4 s (81 irreducible k-points) to 4 s (364 irreducible k-points) on 4 vCPUs (AMD EPYC), summing to 12 s.", "Together these used 12 vCPU-minutes."]}}